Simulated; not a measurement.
{"material": "amorphous SiO₂/largely crystalline HfO₂ with an oxide layer of 50% Lu and 50% Tl", "family": "dipole layers between amorphous silica and largely crystalline hafnia", "design": {"dopant": "Tl", "codopant": "Lu", "share": 50}, "added_cations_1e14_per_cm2": {"Lu": 3.63, "Tl": 3.63}, "method": "Learned potentials made this structure. NEP89 quenched the two films, and PET-MAD relaxed them, and then, with every mass set to 25 u, melted the middle of the stack at 5000 K, held it at 3200 K for 4.5 ps, cooled it to 1400 K in 9 ps and then to 100 K, and relaxed it. r²SCAN at 500 eV (PAW, Γ point, dipole correction) then relaxed it for up to 12 steps, towards 0.12 eV/Å. Atoms tagged 0 stayed where the potentials put them, and those tagged 2 moved as one body. The undoped stacks' and crystalline oxides' values were calculated beforehand in the DFT code, with the same PAW files. A threshold shift is the vacuum step of a blank, which is the same stack with a layer of HfO₂, less this stack's.", "check_against_measurements": "This method missed its check: for six elements, differences between mean shifts were 0.32 V off, where 0.25 was allowed and predicting no change gives 0.44. That supports a large change's direction, and not its size. The other quantities are unchecked. No measured shift was compared for Lu. No measured shift was compared for Tl.", "limits": "There is no silicon channel, gate metal or fixed charge, and the layer was put at the interface by hand. The potentials have no explicit long-range electrostatics. PET-MAD's energies favour large dipoles more than r²SCAN's do, so it probably exaggerates differences between layers. The slab's free faces can set its gap. The melt's height is fixed by an assumed volume for each oxide, which the added thickness mostly repeats.", "note": "This is one small glass. Its step scatters from glass to glass by 0.6 to 1.2 V, depending on the layer, so only the mean of many is a prediction. A state's shares are as the DFT code divides it among the atoms, and another division would give other shares.", "zero_of_the_shifts": "The blank only adds HfO₂ to HfO₂, which should shift nothing, yet its vacuum step lies 0.26 ± 0.05 V from that of the stack with no layer, for an unknown cause. So the zero of these shifts is unsure by about that much, and those from the blank were mostly more negative than the measured ones.", "threshold_shift_of_all_cells_V": {"mean": -0.734, "standard_error": 0.084, "cells": 125, "mean_from_the_stack_with_no_layer": -0.454}, "r2SCAN": {"vacuum_step_hafnia_less_silica_eV": -1.502, "slab_gap_eV": 3.731, "highest_filled_state_shares": {"O": 0.53, "Si": 0.01, "Hf": 0.03, "Lu": 0.02, "Tl": 0.41}, "lowest_empty_state_shares": {"O": 0.39, "Si": 0.0, "Hf": 0.54, "Lu": 0.01, "Tl": 0.06}, "threshold_shift_V": -0.121, "largest_force_left_eV_per_angstrom": 0.088, "dopants": {"Lu": {"effective_coordination_number": 5.59, "oxygen_bond_angstrom": 2.221, "share_of_its_oxygens_on_Si": 0.58, "share_of_its_oxygens_on_Hf": 0.53}, "Tl": {"effective_coordination_number": 3.03, "oxygen_bond_angstrom": 2.617, "share_of_its_oxygens_on_Si": 0.67, "share_of_its_oxygens_on_Hf": 0.42}}, "Si_O_Si_bridges": 40, "oxygens_on_one_Si": 16, "O_O_bonds": 0}, "structure_from_the_learned_potentials": {"cell_angstrom": [10.5, 10.5, 29.0], "elements": "O Si O Si O O O Si Si Si Si O O O O O O O Si O O O O O O O O Si Si O O O Si Si Si Si O O O O O Si O Si Si O O Si O O O Si Si Si O O Si O O O O O O O O O O Si Si O O Si O O O O Hf O Hf O Hf O O O O O O O Hf O O O O Hf O Hf Hf Hf Hf Hf O O O O O O O O Hf Hf O O O O O O O O Hf Hf O O Hf O Hf O O Hf O Hf O Hf O O Hf O Hf O Hf Hf O Hf O O Lu O O O Tl O Tl Lu O O Tl Lu O Lu O Tl", "tags": "1110001101110111100011001101110100101100111100011110000000010000010000011221121111111212211212212211222212111121112221121222222221121121221211221111111111111111", "positions_angstrom": [[8.61, 4.641, 12.111], [10.002, 9.21, 16.77], [6.266, 2.864, 9.454], [8.991, 2.382, 6.393], [5.299, 9.043, 7.292], [9.316, 6.219, 5.307], [4.737, 1.87, 12.933], [4.855, 8.125, 15.926], [4.609, 7.704, 7.875], [2.194, 4.899, 11.439], [7.067, 4.807, 12.738], [1.586, 10.44, 10.218], [9.418, 9.768, 7.654], [2.326, 1.065, 13.118], [7.019, 5.439, 9.668], [3.232, 6.144, 11.527], [4.5, 4.949, 9.532], [3.86, 3.095, 8.18], [1.38, 1.75, 6.752], [6.755, 5.609, 5.299], [2.7, 3.661, 12.369], [4.536, 7.678, 9.51], [10.026, 8.776, 5.306], [5.055, 3.831, 6.04], [5.953, 4.277, 11.655], [8.248, 1.216, 10.267], [8.08, 2.36, 7.747], [3.482, 7.602, 10.79], [9.651, 5.814, 11.584], [9.265, 7.165, 12.322], [10.437, 7.407, 7.505], [4.716, 6.521, 16.034], [5.292, 5.45, 5.973], [2.692, 6.386, 6.324], [2.65, 0.891, 9.479], [8.342, 5.941, 8.933], [3.849, 8.698, 11.902], [9.597, 5.716, 9.932], [0.071, 2.704, 6.665], [8.96, 0.892, 5.688], [2.021, 4.39, 9.882], [3.246, 2.097, 12.295], [0.691, 5.312, 11.936], [1.025, 9.007, 10.746], [9.948, 10.167, 6.156], [8.339, 5.241, 7.492], [8.464, 3.611, 5.474], [7.356, 1.714, 9.046], [0.924, 9.014, 12.331], [2.012, 7.878, 10.124], [7.025, 3.684, 13.91], [4.161, 2.634, 6.658], [5.199, 0.071, 7.807], [8.218, 5.172, 5.873], [0.951, 0.298, 6.154], [2.693, 2.35, 5.986], [10.4, 7.28, 5.874], [2.547, 5.174, 7.417], [3.906, 0.121, 8.785], [10.11, 8.778, 9.97], [8.208, 7.57, 8.774], [5.4, 6.366, 7.34], [3.919, 6.022, 5.29], [6.625, 0.3, 8.515], [1.715, 1.569, 8.315], [3.242, 1.823, 10.666], [4.995, 1.237, 6.681], [9.597, 8.398, 8.504], [3.162, 4.442, 8.745], [3.12, 7.67, 7.218], [1.366, 6.71, 5.472], [5.912, 4.335, 10.049], [3.076, 2.395, 19.826], [1.772, 9.656, 23.706], [1.774, 6.158, 23.71], [9.992, 5.001, 17.715], [4.041, 4.172, 19.624], [1.771, 2.656, 23.706], [4.218, 8.024, 19.48], [0.19, 6.187, 19.98], [4.736, 0.852, 19.502], [2.594, 4.945, 18.471], [0.193, 2.604, 20.061], [4.879, 6.176, 19.925], [5.407, 9.522, 20.119], [4.178, 4.408, 21.697], [9.263, 10.413, 17.696], [9.427, 4.414, 21.696], [2.923, 7.907, 23.282], [10.185, 7.904, 17.837], [0.172, 10.099, 20.02], [9.431, 7.906, 21.697], [1.506, 1.163, 17.622], [2.92, 0.906, 23.279], [6.698, 0.909, 21.893], [1.193, 6.354, 18.04], [0.337, 9.656, 22.177], [5.588, 6.158, 22.181], [3.633, 4.977, 16.508], [8.916, 7.702, 19.552], [9.424, 0.913, 21.694], [1.452, 4.408, 21.892], [9.464, 9.66, 23.645], [9.462, 2.661, 23.646], [4.085, 3.63, 15.184], [9.465, 6.158, 23.652], [8.073, 9.394, 20.048], [8.126, 5.808, 19.449], [8.192, 5.892, 17.143], [9.468, 4.286, 19.56], [6.702, 4.409, 21.891], [6.74, 6.267, 13.25], [6.258, 8.586, 15.268], [1.822, 5.83, 16.197], [4.174, 0.908, 21.696], [7.025, 6.158, 23.71], [4.215, 9.659, 23.654], [4.43, 1.044, 17.606], [6.522, 2.642, 17.805], [8.169, 0.908, 23.278], [3.02, 10.11, 19.405], [4.215, 6.156, 23.65], [8.174, 7.907, 23.281], [1.457, 7.907, 21.89], [2.92, 4.406, 23.28], [7.021, 2.66, 23.708], [6.705, 7.906, 21.892], [5.584, 2.659, 22.18], [7.023, 9.657, 23.707], [8.781, 0.628, 19.599], [7.603, 7.742, 17.89], [5.585, 9.657, 22.181], [4.922, 8.7, 17.515], [8.291, 2.744, 18.999], [0.335, 2.658, 22.177], [4.893, 3.966, 17.82], [8.172, 4.408, 23.28], [1.449, 0.907, 21.89], [1.559, 1.089, 19.531], [0.337, 6.159, 22.181], [5.6, 2.729, 19.983], [5.598, 2.579, 14.567], [4.18, 7.914, 21.699], [4.211, 2.658, 23.649], [7.075, 9.708, 17.016], [0.933, 9.536, 16.132], [2.554, 7.777, 18.385], [3.592, 8.949, 15.291], [0.128, 4.708, 14.685], [8.829, 9.099, 15.659], [10.049, 2.07, 11.552], [2.634, 9.518, 13.385], [8.86, 6.3, 15.378], [6.556, 1.572, 16.031], [0.027, 1.579, 15.797], [8.059, 7.66, 14.059], [7.289, 4.219, 16.875], [2.852, 9.988, 17.176], [6.835, 0.724, 18.664], [7.267, 9.438, 10.907]]}, "structure_after_r2SCAN": {"cell_angstrom": [10.5, 10.5, 29.0], "elements": "O Si O Si O O O Si Si Si Si O O O O O O O Si O O O O O O O O Si Si O O O Si Si Si Si O O O O O Si O Si Si O O Si O O O Si Si Si O O Si O O O O O O O O O O Si Si O O Si O O O O Hf O Hf O Hf O O O O O O O Hf O O O O Hf O Hf Hf Hf Hf Hf O O O O O O O O Hf Hf O O O O O O O O Hf Hf O O Hf O Hf O O Hf O Hf O Hf O O Hf O Hf O Hf Hf O Hf O O Lu O O O Tl O Tl Lu O O Tl Lu O Lu O Tl", "tags": "1110001101110111100011001101110100101100111100011110000000010000010000011221121111111212211212212211222212111121112221121222222221121121221211221111111111111111", "positions_angstrom": [[8.684, 4.561, 11.999], [10.459, 9.262, 16.394], [6.27, 2.884, 9.453], [8.991, 2.382, 6.393], [5.299, 9.043, 7.292], [9.316, 6.219, 5.307], [4.854, 1.749, 12.795], [5.324, 8.138, 15.642], [4.609, 7.704, 7.875], [2.262, 4.831, 11.429], [7.179, 4.761, 12.698], [1.6, 10.378, 10.175], [9.418, 9.768, 7.654], [2.419, 1.054, 13.201], [7.022, 5.468, 9.678], [3.268, 6.096, 11.533], [4.503, 4.95, 9.528], [3.86, 3.095, 8.18], [1.38, 1.75, 6.752], [6.755, 5.609, 5.299], [2.796, 3.61, 12.365], [4.488, 7.686, 9.514], [10.026, 8.776, 5.306], [5.055, 3.831, 6.04], [5.983, 4.328, 11.659], [8.227, 1.226, 10.276], [8.08, 2.36, 7.747], [3.445, 7.574, 10.811], [9.732, 5.708, 11.451], [9.366, 7.122, 12.043], [10.437, 7.407, 7.505], [5.235, 6.533, 15.725], [5.292, 5.45, 5.973], [2.692, 6.386, 6.324], [2.64, 0.867, 9.469], [8.342, 5.941, 8.933], [3.762, 8.665, 11.933], [9.656, 5.613, 9.812], [0.071, 2.704, 6.665], [8.96, 0.892, 5.688], [2.039, 4.338, 9.882], [3.327, 2.036, 12.287], [0.744, 5.223, 11.894], [0.997, 8.989, 10.754], [9.948, 10.167, 6.156], [8.339, 5.241, 7.492], [8.464, 3.611, 5.474], [7.351, 1.724, 9.047], [0.838, 9.087, 12.333], [1.947, 7.799, 10.188], [7.14, 3.562, 13.788], [4.161, 2.634, 6.658], [5.199, 0.071, 7.807], [8.218, 5.172, 5.873], [0.951, 0.298, 6.154], [2.693, 2.35, 5.986], [10.4, 7.28, 5.874], [2.547, 5.174, 7.417], [3.906, 0.121, 8.785], [10.094, 8.801, 9.958], [8.208, 7.57, 8.774], [5.4, 6.366, 7.34], [3.919, 6.022, 5.29], [6.625, 0.3, 8.515], [1.715, 1.569, 8.315], [3.213, 1.78, 10.671], [4.995, 1.237, 6.681], [9.597, 8.398, 8.504], [3.162, 4.442, 8.745], [3.12, 7.67, 7.218], [1.366, 6.71, 5.472], [5.92, 4.356, 10.053], [3.622, 2.435, 19.431], [2.318, 9.708, 23.37], [2.319, 6.21, 23.375], [10.553, 5.068, 17.395], [4.592, 4.229, 19.281], [2.316, 2.708, 23.371], [4.754, 8.08, 19.169], [0.784, 6.24, 19.657], [5.251, 0.9, 19.137], [3.135, 5.005, 18.134], [0.756, 2.663, 19.73], [5.418, 6.223, 19.6], [5.934, 9.579, 19.781], [4.723, 4.461, 21.361], [9.772, 10.434, 17.38], [9.973, 4.466, 21.36], [3.469, 7.959, 22.946], [10.715, 7.96, 17.448], [0.692, 10.108, 19.69], [9.976, 7.958, 21.362], [1.958, 1.102, 17.308], [3.465, 0.959, 22.944], [7.244, 0.961, 21.558], [1.726, 6.423, 17.721], [0.883, 9.708, 21.841], [6.134, 6.21, 21.846], [4.114, 5.016, 16.198], [9.474, 7.854, 19.232], [9.97, 0.965, 21.358], [1.998, 4.461, 21.556], [10.009, 9.712, 23.309], [10.007, 2.713, 23.311], [4.352, 3.53, 14.981], [10.011, 6.21, 23.317], [8.586, 9.49, 19.797], [8.734, 5.919, 19.146], [8.749, 6.01, 16.887], [10.042, 4.36, 19.24], [7.248, 4.462, 21.555], [6.993, 6.215, 13.287], [6.675, 8.696, 14.957], [2.353, 5.941, 15.873], [4.719, 0.96, 21.361], [7.57, 6.21, 23.374], [4.76, 9.711, 23.319], [4.887, 0.945, 17.234], [7.12, 2.756, 17.536], [8.715, 0.961, 22.943], [3.534, 10.138, 19.14], [4.76, 6.208, 23.314], [8.719, 7.959, 22.945], [2.003, 7.96, 21.555], [3.466, 4.458, 22.945], [7.567, 2.712, 23.372], [7.25, 7.959, 21.557], [6.13, 2.711, 21.845], [7.569, 9.709, 23.372], [9.308, 0.69, 19.28], [8.141, 7.867, 17.615], [6.131, 9.709, 21.846], [5.449, 8.692, 17.228], [8.851, 2.808, 18.743], [0.88, 2.711, 21.842], [5.448, 4.016, 17.477], [8.717, 4.461, 22.944], [1.994, 0.96, 21.554], [2.091, 1.126, 19.211], [0.882, 6.211, 21.845], [6.138, 2.792, 19.638], [5.794, 2.375, 14.424], [4.725, 7.966, 21.364], [4.757, 2.71, 23.313], [7.523, 9.835, 16.695], [1.386, 9.536, 15.662], [3.072, 7.855, 18.068], [4.012, 8.917, 15.081], [0.568, 4.711, 14.567], [9.26, 9.189, 15.316], [10.084, 2.049, 11.449], [2.54, 9.459, 13.496], [9.378, 6.394, 15.104], [7.054, 1.582, 15.822], [0.552, 1.623, 15.376], [8.395, 7.683, 13.835], [7.907, 4.311, 16.64], [3.309, 9.94, 16.921], [7.356, 0.808, 18.374], [7.149, 9.416, 10.835]]}, "run_times": ["melt and quench of 2 cells with the learned potential PET-MAD, 64 runs (160 atoms): 1,968 to 5,215 s each on 4 vCPUs (AMD EPYC, Intel Xeon).", "r²SCAN relaxation, 125 runs (160 atoms): 128 to 1,288 s each on 16 vCPUs (AMD EPYC, Intel Xeon).", "HSE06 single point, 4 runs (160 atoms): 514 to 918 s each on 16 vCPUs (AMD EPYC, Intel Xeon)."]}